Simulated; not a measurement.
{"formula": "K3Bi3US8", "space_group": "R-3m", "property": "electric field gradients and quadrupole couplings", "method": {"name": "r²SCAN+rVV10", "program": "dft", "known_error": "In our tests on 74 crystals, none a known magnet or with a U, 83 quadrupole couplings lay typically 10% from the measured ones, but small ones can be far off, and in four salts with nearly degenerate d orbitals Fe's Mössbauer splittings were mostly 1.6 to 3 times too large."}, "notes": ["The gradients are for atoms at rest. Vzz is the tensor's principal value of largest size. A coupling is the size of eQVzz/h, for the isotope's tabulated quadrupole moment Q (Stone, IAEA, INDC(NDS)-0833, 2021, and for Bi arXiv:2503.19488). A site's number counts its element's sites in the structure's order. The gradients are calculated with harder PAW data than usual, which can change the gradients at elements other than Bi by about a tenth.", "Spin–orbit coupling is left out, which can move the gradients at and beside Bi and U. In our tests it moved some heavy elements' by next to nothing, and Bi's in Bi₂Se₃ by over half.", "The remaining notes are on the crystal's structure and ground state.", "A partly filled 5f shell has several states in r²SCAN, and a calculation can end in one that is up to 0.1 eV per atom above the lowest, with another gap and another ranking of the magnetic orders.", "The ground state's moments on uranium are the spins alone, without the orbital moments that spin–orbit coupling brings. The real moments on uranium, and their order, may be quite different, or they may vanish.", "r²SCAN puts the filled 5f levels of uranium too high and the empty ones too low, so the real gap may be much wider than r²SCAN's.", "The ground state's band edges weren't searched for again with spin–orbit coupling, so its gap with that may be too wide. The ground state's two gaps alone don't show whether spin–orbit coupling has inverted the bands.", "With spin–orbit coupling a gap in r²SCAN+rVV10 is usually too narrow, unless the bands are inverted, so it needn't be nearer the real one than the gap without.", "r²SCAN+rVV10 can choose the wrong magnetic order, or give one to a crystal that really has none."], "caution": "Some of these results are doubtful; see the notes after them.", "values": {"sites": {"K": {"Vzz_1e21_V_per_m2": -1.5, "asymmetry": 0.21, "isotope": "39K", "quadrupole_coupling_size_MHz": 2.19, "highest_NQR_line_MHz": 1.1}, "Bi": {"Vzz_1e21_V_per_m2": 6.22, "asymmetry": 0.93, "Vzz_axis": "at right angles to c", "isotope": "209Bi", "quadrupole_coupling_size_MHz": 63.5, "highest_NQR_line_MHz": 9.79}, "U": {"Vzz_1e21_V_per_m2": null}, "S1": {"Vzz_1e21_V_per_m2": -0.72, "asymmetry": 0.09, "isotope": "33S", "quadrupole_coupling_size_MHz": 1.2, "highest_NQR_line_MHz": 0.602}, "S2": {"Vzz_1e21_V_per_m2": -6.39, "asymmetry": 0.07, "isotope": "33S", "quadrupole_coupling_size_MHz": 10.7, "highest_NQR_line_MHz": 5.37}}}, "structure": {"cell": {"a": 8.152, "c": 22.241}, "sites": [["K", "9d", 0.5, 0, 0.5], ["Bi", "9e", 0.5, 0, 0], ["U", "3a", 0, 0, 0], ["S", "6c", 0, 0, 0.2623], ["S", "18h", 0.1608, 0.8392, 0.0678]], "relaxed_in": "r²SCAN+rVV10", "starting_structure": "a calculated one from the Alexandria database"}, "ground_state": {"method": "r²SCAN+rVV10", "program": "dft", "energy_above_hull_meV_per_atom": 9, "magnetic_order": "antiferromagnetic"}, "notes_on_the_results": {"notes": ["In 10²¹ V/m², Vzz comes out as +10.3 (asymmetry 0.80) at U. That isn't given as a value, since the f shell may be partly filled, and this calculation can't be relied on for which of its orbitals are filled.", "By Löwdin's projections, Bi's p orbital along the axis of Vzz holds 0.68 electrons, and the two across it 0.71 each on average. These counts move charge from anions to cations, so they compare only between sites with like neighbours, and to about 0.03 electron. In our tests an imbalance of under 0.2 electron followed the gradient poorly.", "The gradients are those of the magnetic state, whose order, uneven filling of the orbitals or slight distortion can give a site a gradient or an asymmetry that the structure's symmetry forbids. Where it makes a site's atoms differ, the largest is given. Vzz runs from +4.51 to +6.22 at Bi and from −6.39 to −6.19 at S2. An NQR line leaves out the hyperfine field of that order, which would split it.", "Where the asymmetry is near 1, Vzz's sign and axis say little.", "The remaining notes are on the crystal's structure and ground state.", "In its magnetic order, a distortion strains the crystal by up to 0.2%, which is averaged out in the structure that is given."]}, "run_times": {"this_property": ["r²SCAN+rVV10 single point with electric field gradients (30 atoms, 60 k-points, spin-polarised, 800 eV cutoff): 8.0 min on 32 vCPUs (Intel Xeon).", "r²SCAN+rVV10 single point (30 atoms, 60 k-points, spin-polarised): 88 s on 16 vCPUs (AMD EPYC).", "Together these used 4.6 vCPU-hours."]}}